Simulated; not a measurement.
{"property": "binding energies and charge levels of a defect pair", "host": "bulk hexagonal BN", "formula": "BN", "space_group": "P6_3/mmc", "defect": "C on a site of B next to a vacancy of B", "symbol": "C_B–v_B", "method": "The defects' values and the gaps are calculated by DFT, and not measured. The main ones are the hybrid HSE06's, with PBE0's and r²SCAN's beside them where those were obtained. The program is the DFT code (and for some runs version 0.2.0), a plane-wave PAW code, at 420 eV, with one mean-value k-point in each supercell. In every functional the cell is held at the measured lattice, and the host's sites and the distances between them are r²SCAN's. At each charge r²SCAN relaxed many starts in the small cell (sites, bonds made or broken, spins and random moves), and the best of those in the main cell. HSE06 then relaxed the best few at the charges that might be stable, with further starts where a carrier might settle on one atom. PBE0, whose gap is wider, relaxed HSE06's lowest states again. Charged cells have Kumagai and Oba's correction (Phys. Rev. B 89, 195205), by our own code, with the static permittivity. Band edges are the perfect crystal's in the same functional, a hybrid's from a coarse mesh plus r²SCAN's change to a fine one, and they aren't shifted to the measured gap. As a check of the size, r²SCAN's lowest structures were relaxed again in the large cell. There is no spin–orbit coupling, dispersion term or vibrational energy. Each run's spin is collinear and fixed. Open shells with no net spin were tried only on dangling bonds in a covalent crystal, or where some moments had turned over by themselves. Holes on separate anions were mostly tried only with parallel spins, so their net spin is undecided.", "known_error": "Against 60 measured levels of pairs, most of them in Si and none a deep one in an oxide, this method's HSE06 missed by 0.09 eV on average and by at most 0.42, so close levels or spins may be in the wrong order, and 14 of the 60 came out metastable or at or beyond a band's edge. Against 18 measured binding energies HSE06 missed by 0.21 eV on average and by at most 0.74, nearly always binding too strongly. Other functionals' values weren't checked against measurements. Levels in wide-gap oxides and nitrides are probably less sure, since they move with the share of exact exchange. The large cell moved about 95% of r²SCAN's levels and bindings by 0.09 eV or less, though it tends to move a layered host's further. Searching 61 defects again, with three times the random moves, found a lower state in HSE06 for 5 of them, by 0.2 to 0.5 eV, and at 7 of 183 stable charges.", "definitions": "The two parts are nearest neighbours of their kinds of site, and an interstitial lies beside its partner or on an atom beside it. A binding energy is the separate parts' energy less the pair's, so it's positive where they attract. At a fixed charge the parts share it in the cheapest way that their counted states allow, which may leave a hole (h⁺) or an electron (e⁻) to the crystal. At a given Fermi level each has its own stable charge, and electrons come and go at that level. A neutral defect is the lowest of its neutral state and its charged ones with their carriers given to the crystal, at the band's edge or self-trapped. Each charge has the lowest sites, shape and spin that were found for it, so a level may join states on unlike sites. Levels are thermodynamic. Stable charges, structures and unlabelled values are HSE06's. A level at or just beyond an edge is of a localised state, and may lie inside the real gap, above all where HSE06's is too narrow. Another functional's values are for the same charges, from its own valence band, and may lie outside its own gap. They're left out where no such state was obtained in it, or its lowest isn't counted. A state isn't counted if a carrier has over 30% of its weight spread on the far half of the atoms, so shallow, hydrogen-like levels are missing, and such a donor or acceptor shows as charged across the gap. Nor is one in which the host breaks down at an extreme charge, by joining its anions with more holes than the parts bring or by further atoms leaving their sites, though most that have a milder charge's shape do count, as do most pairs with v_O at +2. Such states weren't searched in full. A state's energy is its cell's less the perfect cell's, with its electrons exchanged at the valence band's top and no reservoir for its atoms. Its nearest atoms are in Å from its middle. An atom's moment is the spin in its share of the cell, which can be a neighbour's dangling bond's. A small v is a vacancy.", "notes_with_values_in_HSE06_unless_they_name_another_method": ["Some of these results are doubtful; see the notes after them."], "band_gap_eV": {"HSE06": 5.55, "PBE0": 6.3, "r2SCAN": 4.79}, "binding_energies": {"at_fixed_charge": [{"reaction": "C_B(+1) + v_B(-1) → C_B–v_B(0)", "binding_eV": {"HSE06": 1.66, "PBE0": 1.67, "r2SCAN": 1.6, "r2SCAN_in_the_large_cell": 1.68}}, {"reaction": "C_B(0) + v_B(-1) → C_B–v_B(-1)", "binding_eV": {"HSE06": 2.68, "PBE0": 2.69, "r2SCAN": 2.56, "r2SCAN_in_the_large_cell": 2.54}}, {"reaction": "C_B(0) + v_B(-2) → C_B–v_B(-2)", "binding_eV": {"HSE06": 2.55, "PBE0": 2.56, "r2SCAN": 2.33, "r2SCAN_in_the_large_cell": 2.27}}], "by_fermi_level_in_HSE06": [{"fermi_level": "the valence band's top", "reaction": "C_B(+1) + v_B(0) + e⁻ → C_B–v_B(0)", "binding_eV": {"HSE06": 0.06}}, {"fermi_level": "mid-gap", "reaction": "C_B(+1) + v_B(-1) + e⁻ → C_B–v_B(-1)", "binding_eV": {"HSE06": 1.83}}, {"fermi_level": "the conduction band's bottom", "reaction": "C_B(-1) + v_B(-3) → C_B–v_B(-2) + 2 e⁻", "binding_eV": {"HSE06": 1.51}}], "between_neutral_defects_in_HSE06": {"binding_eV": {"HSE06": 3.69}, "with_their_carriers_in_the_crystal": []}}, "stable_charges_in_HSE06": [0, -1, -2], "charge_transition_levels": [{"transition": "(0/-1)", "above_valence_band_eV": {"HSE06": 2.61, "PBE0": 2.99, "r2SCAN": 2.1, "r2SCAN_in_the_large_cell": 2.11}, "below_conduction_band_in_HSE06_eV": 2.94}, {"transition": "(-1/-2)", "above_valence_band_eV": {"HSE06": 4.01, "PBE0": 4.39, "r2SCAN": 3.64, "r2SCAN_in_the_large_cell": 3.66}, "below_conduction_band_in_HSE06_eV": 1.54}], "parts_alone": {"C_B": {"stable_charges_in_HSE06": [1, 0, -1], "charge_transition_levels": [{"transition": "(+1/0)", "above_valence_band_eV": {"HSE06": 3.63, "PBE0": 4.0, "r2SCAN": 3.06, "r2SCAN_in_the_large_cell": 2.97}, "below_conduction_band_in_HSE06_eV": 1.92}, {"transition": "(0/-1)", "above_valence_band_eV": {"HSE06": 5.39, "PBE0": 5.77, "r2SCAN": 4.78, "r2SCAN_in_the_large_cell": 4.77}, "below_conduction_band_in_HSE06_eV": 0.16}]}, "v_B": {"stable_charges_in_HSE06": [0, -1, -2, -3], "charge_transition_levels": [{"transition": "(0/-1)", "above_valence_band_eV": {"HSE06": 1.6, "PBE0": 1.99, "r2SCAN": 1.06, "r2SCAN_in_the_large_cell": 1.1}, "below_conduction_band_in_HSE06_eV": 3.95}, {"transition": "(-1/-2)", "above_valence_band_eV": {"HSE06": 3.88, "PBE0": 4.26, "r2SCAN": 3.41, "r2SCAN_in_the_large_cell": 3.39}, "below_conduction_band_in_HSE06_eV": 1.67}, {"transition": "(-2/-3)", "above_valence_band_eV": {"HSE06": 4.68, "PBE0": 5.05, "r2SCAN": 4.32, "r2SCAN_in_the_large_cell": 4.21}, "below_conduction_band_in_HSE06_eV": 0.87}]}}, "states": [{"method": "HSE06", "charge": 1, "stable_for_fermi_levels_eV": null, "net_spin_μB": 3, "structure": "One C lies on a 3-fold site of B, with 3 N at 1.31 to 1.39 Å. A 3-fold site of B is empty, 2.52 Å from the C. Its largest moments, in μB, are 1.22 on N, 0.73 on N and 0.46 on N.", "energy_eV": {"HSE06": 72.43}, "of_which_Kumagai_Oba_correction_eV": 0.212}, {"method": "HSE06", "charge": 0, "stable_for_fermi_levels_eV": [0.0, 2.61], "net_spin_μB": 2, "structure": "One C lies on a 3-fold site of B, with 3 N at 1.30 to 1.40 Å. A 3-fold site of B is empty, 2.50 Å from the C. Its largest moments, in μB, are 0.79 on N, 0.74 on N and 0.22 on N.", "energy_eV": {"HSE06": 72.382}, "of_which_Kumagai_Oba_correction_eV": 0, "nearest_atoms": ["C 0.61 1.09 0.00", "N -0.51 0.44 0.00", "N 1.84 0.42 0.00", "N 0.65 2.49 0.00", "N 0.74 -1.86 0.00", "N -2.00 -1.90 -0.01"]}, {"method": "HSE06", "charge": -1, "stable_for_fermi_levels_eV": [2.61, 4.01], "net_spin_μB": 1, "structure": "One C lies on a 3-fold site of B, with 3 N at 1.27 to 1.42 Å. A 3-fold site of B is empty, 2.47 Å from the C. Its largest moments, in μB, are 0.46 on N and 0.43 on N.", "energy_eV": {"HSE06": 74.995}, "of_which_Kumagai_Oba_correction_eV": 0.413, "nearest_atoms": ["C -0.58 1.09 -0.01", "N 0.53 0.47 -0.02", "N -0.65 2.50 0.00", "N -1.80 0.38 0.00", "N -0.63 -1.91 0.01", "N 1.89 -1.92 0.01"], "next_state_found": {"method": "HSE06", "higher_by_eV": {"HSE06": 0.19}, "net_spin_μB": 1, "structure": "One C lies on a 3-fold site of B, with 3 N at 1.28 to 1.41 Å. A 3-fold site of B is empty, 2.51 Å from the C. Of the host's other atoms, these have drawn together: N–B from 3.33 to 1.65 Å. Its largest moments, in μB, are 0.76 on N and 0.10 on N."}}, {"method": "HSE06", "charge": -2, "stable_for_fermi_levels_eV": [4.01, 5.55], "net_spin_μB": 0, "structure": "One N lies between the sites, with 3 B at 1.43 to 1.61 Å. One C lies on a 3-fold site of B, with 3 N at 1.27 to 1.42 Å. A 3-fold site of B is empty, 1.99 Å from the N and 2.48 Å from the C. A 3-fold site of N is empty, 1.02 Å from the N and 3.78 Å from the C. The two empty sites are 1.45 Å apart. Those two atoms are 4.17 Å apart.", "energy_eV": {"HSE06": 79.006}, "of_which_Kumagai_Oba_correction_eV": 1.472, "nearest_atoms": ["N 1.11 -1.01 -0.73", "C -1.56 2.04 0.23", "N -0.45 1.43 0.16", "N -2.79 1.34 0.29", "N -1.63 3.46 0.25", "B 2.14 -0.20 -0.16", "B 0.93 -2.32 -0.15", "N -1.63 -0.92 0.46", "B 0.86 -0.88 -2.31"], "next_state_found": {"method": "HSE06", "higher_by_eV": {"HSE06": 0.04}, "net_spin_μB": 0, "structure": "One C lies on a 3-fold site of B, with 3 N at 1.27 to 1.42 Å. A 3-fold site of B is empty, 2.44 Å from the C. Of the host's other atoms, these have drawn together: N–B from 3.33 to 1.64 Å and B–N from 3.33 to 1.64 Å."}}, {"method": "HSE06", "charge": -3, "stable_for_fermi_levels_eV": null, "net_spin_μB": 1, "structure": "One C lies on a 3-fold site of B, with 3 N at 1.31 to 1.44 Å. A 3-fold site of B is empty, 2.43 Å from the C. Of the host's other atoms, these have drawn together: N–B from 3.33 to 1.62 Å and B–N from 3.33 to 1.63 Å. Its largest moments, in μB, are 0.41 on C.", "energy_eV": {"HSE06": 85.769}, "of_which_Kumagai_Oba_correction_eV": 3.16}], "search": {"charges_tried": [-4, -3, -2, -1, 0, 1, 2], "r2SCAN_relaxations_in_the_small_cell": 468, "r2SCAN_relaxations_in_the_main_cell": 35, "HSE06_relaxations": 15}, "host_crystal": {"lattice": "measured (Wyckoff, Crystal Structures, volume 1, 1963), with the atoms relaxed in r²SCAN", "primitive_cell_Å": ["2.5040 0.0000 0.0000", "-1.2520 2.1685 0.0000", "0.0000 0.0000 6.6610"], "atoms_Å": ["B 0.0000 1.4457 1.6652", "B 1.2520 0.7228 4.9958", "N 0.0000 1.4457 4.9958", "N 1.2520 0.7228 1.6652"], "static_permittivity_in_r2SCAN_xx_yy_zz": [6.2, 6.2, 3.1], "supercells": {"small": {"atoms": 96, "nearest_image_Å": 10}, "main": {"atoms": 168, "nearest_image_Å": 12.8, "matrix": [[-2, 3, -1], [-2, 3, 1], [5, 3, -1]], "k_point": [0.23, 0.27, 0.25]}, "large": {"atoms": 344, "nearest_image_Å": 15.9}}}, "notes_on_the_results": {"notes_with_values_in_HSE06_unless_they_name_another_method": ["No state of C_B(-2) was found, as each relaxation that ended had changed it into other defects or distorted the whole cell.", "v_B(-3) has a charge correction of 3.1 eV, so its energy is less sure.", "In r²SCAN, at some Fermi levels, the atoms of v_B are lower as another defect of charge +1, which isn't counted. There: One N lies 0.32 Å from a 3-fold site of B, with 2 N at 1.31 Å. A 3-fold site of N is empty, 1.64 Å from the N. Of the host's other atoms, these have drawn together: B–B from 2.50 to 2.00 Å."]}, "run_times": ["search of many r²SCAN relaxations, four at a time, in the small cell, 13 runs (95 to 96 atoms): 58 to 1,992 s each on 16 vCPUs (AMD EPYC).", "r²SCAN relaxation, in the main cell, 36 runs: 29 to 179 s each on 8 vCPUs (AMD EPYC).", "HSE06 band edges, in the primitive cell (4 atoms): 6 s on 32 vCPUs (AMD EPYC).", "r²SCAN band edges, in the primitive cell, 2 runs (4 atoms): 7 s each on 32 vCPUs (AMD EPYC).", "HSE06 relaxation, in the main cell, 16 runs: 5 to 20 s each on one H100.", "HSE06 relaxation, in the main cell, which ended unfinished: 21 s on one H100.", "r²SCAN relaxation, in the large cell, 4 runs: 4 to 7 s each on one H100.", "PBE0 relaxation, in the main cell, 5 runs: 5 to 9 s each on one H100.", "PBE0 band edges, in the primitive cell (4 atoms): 7 s on 32 vCPUs (AMD EPYC).", "PBE0 relaxation, in the main cell, which ended unfinished: 21 s on one H100."]}